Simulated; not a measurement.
{"title": "Electromigration: the electrons' wind on dissolved Sb as it jumps into a vacancy of Ta", "method": "Plane-wave PAW DFT, at 570 eV with a Fermi–Dirac smearing of 0.1 eV and no spin–orbit coupling, in a cell of 64 sites at the cold lattice. r²SCAN relaxed this named jump's ends, from shaken starts, and its path, by a nudged elastic band of five images, and searched its start and top for lower electronic states. Other routes through the crystal weren't searched here. On a spline through that band, and with no further relaxation, 9 images (half of them by symmetry) gave self-consistent Hamiltonians on 5×5×5 k-points, which the program projected on s, p and d orbitals on 2×2×2. The highest energy is that of a parabola through the top three. The wind is from our own script, and not from that program. It sets each Hamiltonian into the infinite crystal, solves for the scattered waves at the Fermi level (broadened by 0.06 eV) to all orders, fills them as a current would with one relaxation time for all, and sums their work on the atom and its yielding neighbours. Between images it interpolates the Hamiltonians by a cubic, and takes more points of that wherever the force peaks. PBEsol, RPBE and LAK take the same path, scaled to each one's own volume of the crystal, and start from the same spin state. This is a jump in the bulk, whereas atoms in a thin line mostly move along its boundaries and faces. LAK's energies aren't given.", "our tests": "From cells of 64 sites to ones of 108 or 125, r²SCAN's K changed by 1 to 11% for the own atoms of Al, Cu and Mo, by 9 µΩ·cm (over half of a value near zero) for Rh's, and by 40% for Ni in NiAl. From about 100 sites to twice as many, it changed by 7% for that jump and by 4% for one of Al in CuAl2. Twice as many images changed it by 2% or less for Mn in Cu and Nb in Al3Nb, by 3 and 12 µΩ·cm (17% and nearly all, of values near zero) for Ir in IrAl and Rh in RhSi, and by 6 to 48% for Co in Cu, Rh, Ir, W and Co2Si, whose electronic state seems to switch on the way. A band of 11 images changed it by at most 5% in five crooked jumps, and twice the broadening raised Mo's by 11%. On unrelaxed jumps in PBEsol, a rough second route through the program's own linear response gave the force at the top within about 15% in Cu and Al and 35% in Mo. The single relaxation time is untested, and matters most where electrons and holes nearly cancel.", "lab check": "This method missed its lab check. Against 14 firmly measured effective charges times resistivities, nearly all in noble or simple metals, the main method had the wrong sign in 1 (sodium, whose cold cell distorted), and erred by a factor of 1.7 on average, with a wrong sign counted as tenfold. Against 14 less certain ones it had the wrong sign in 4, and the factor was 3.3. In transition metals its sign was wrong in 3 of 4. Most measurements include the direct force, and laboratories differ severalfold. We found none for Ru, Mo, Rh, Ir, W or a compound.", "host": {"formula": "Ta", "structure": "bcc", "space group": "Im-3m (229)", "a, b and c in r²SCAN, Å": [3.305, 3.305, 3.305]}, "jump": {"sites": "from the Ta site to another", "length, Å": 2.86, "in units of a, b and c": [0.5, 0.5, 0.5]}, "result": {"about": "K is the current's work over the whole jump, divided by the jump's length, the charge e and the current density. It's negative where the atom is pushed along the electrons' flow, towards the anode, and K over the metal's resistivity is the wind's part of this jump's effective charge Z*. The field's direct force isn't in it. An element's measured Z* combines all the jumps that carry it through the crystal, and a solute's also has the flow of vacancies around it.", "the wind's coefficient K, in µΩ·cm, for a current along the jump": {"r²SCAN": 109, "PBEsol": 113, "RPBE": 114, "LAK": 98}, "K with the Fermi level 0.05 eV lower and higher, in r²SCAN": [103, 114], "direction": "As calculated, with the current along the jump, the wind pushes it against the electrons' flow in each method, and their range is 15% of their mean. K's real sign may be the opposite, since this method often had the wrong sign against the few, uncertain measurements in transition metals.", "the size of its mean force at 10 MA/cm², in r²SCAN, eV/µm": 0.11, "the highest energy over the start, with no current, eV": {"r²SCAN": 0.73, "PBEsol": 0.61, "RPBE": 0.54}, "rates": {"about": "The common logarithm of (kT/h) exp(−E/kT), per second, for this jump once the vacancy is there, with the highest energy as E. The prefactor is assumed, so it may be a power of ten or two off. In our tests, larger cells changed such barriers by up to 7%, or by up to about 2.5 powers of ten at 105 °C.", "105 °C": {"r²SCAN": 3.2, "PBEsol": 4.8, "RPBE": 5.7}, "400 °C": {"r²SCAN": 7.7, "PBEsol": 8.6, "RPBE": 9.1}}}, "along the path, in r²SCAN": {"the atom's progress along the jump at each image, Å": [0.09, 0.39, 0.72, 1.08, 1.43, 1.79, 2.14, 2.47, 2.77], "energy at each image, eV": [0.0, 0.13, 0.4, 0.64, 0.73, 0.64, 0.4, 0.13, 0.0], "K in each stretch between images, µΩ·cm": [212, 160, 78, 31, 31, 78, 160, 213], "its nearest atoms in r²SCAN, Å": {"at the start": ["3 Ta at 2.92", "2 Ta at 2.93", "1 Ta at 2.94", "1 Ta at 3.04", "3 Ta at 3.20", "3 Ta at 3.37"], "at the top": ["6 Ta at 2.83"]}, "the whole defect's resistivity, µΩ·cm per at.%": {"by our script, with Ziman's formula, along the jump": {"at the start": 10.5, "at the middle image": 9.73}, "at the start, as a mean over directions": {"by that formula": 10.8, "by the program's own solver, in r²SCAN": 10.6}}}, "series": ["The electrons' wind on dissolved Sb in conductors for wiring", "The electrons' wind on atoms that jump 2.86 Å into a vacancy of Ta"], "structures, in r²SCAN": {"crystal": {"primitive vectors, Å": [[-1.6527, 1.6527, 1.6527], [1.6527, -1.6527, 1.6527], [1.6527, 1.6527, -1.6527]], "atoms, Å": ["Ta 0 0 0"], "supercell, in primitive vectors": [[4, 0, 0], [0, 4, 0], [0, 0, 4]]}, "the jump's two sites, Å": [[0.0, 0.0, 0.0], [1.6527, 1.6527, 1.6527]], "the atom and its nearest at the start, from its first site": ["Sb 0.051 0.051 0.05", "Ta 1.676 1.674 -1.755", "Ta -1.758 1.674 1.674", "Ta 1.678 -1.754 1.677", "Ta -1.672 -1.672 1.682", "Ta 1.684 -1.673 -1.674", "Ta -1.674 1.685 -1.674", "Ta -1.705 -1.709 -1.705", "Ta 0.079 3.247 0.078", "Ta 0.08 0.083 3.248", "Ta 3.252 0.078 0.077", "Ta -0.018 -0.018 -3.314", "Ta -0.017 -3.316 -0.017", "Ta -3.317 -0.019 -0.02", "Ta 0.046 3.255 3.255", "Ta 3.256 0.05 3.256", "Ta 3.258 3.258 0.044"], "the atom and its nearest at the top, from its first site": ["Sb 0.826 0.826 0.826", "Ta 1.652 1.65 -1.75", "Ta 0.001 0.003 3.402", "Ta 3.402 -0.001 -0.001", "Ta -1.75 1.654 1.654", "Ta 1.656 -1.748 1.656", "Ta -0.003 3.401 -0.003", "Ta -1.597 -1.597 1.582", "Ta 3.25 3.25 0.071", "Ta 1.58 -1.597 -1.599", "Ta -1.598 1.58 -1.598", "Ta 3.251 0.073 3.251", "Ta 0.073 3.25 3.251", "Ta -1.605 -1.605 -1.602", "Ta 3.258 3.258 3.255", "Ta 1.648 5.031 1.648", "Ta 0.005 -3.378 0.005", "Ta -3.38 0.004 0.004", "Ta 5.033 1.648 1.648", "Ta 0.003 0.003 -3.382", "Ta 1.649 1.65 5.035"]}, "run_times": ["r²SCAN relaxation of the perfect crystal (1 atoms): 8 s on 8 vCPUs (AMD EPYC).", "r²SCAN relaxations and nudged elastic band in the DFT code, in which at least one calculation stopped for want of memory (63 atoms): 5,516 s on 16 vCPUs (Intel Xeon).", "r²SCAN relaxations and nudged elastic band in the DFT code (63 atoms): 184 s on one H100.", "r²SCAN single points along a jump, with their models in local orbitals, in the DFT code (63 atoms): 1,400 s on 16 vCPUs (AMD EPYC).", "PBEsol stresses of the perfect crystal, for its volume, in the DFT code (1 atoms): 8 s on 8 vCPUs (AMD EPYC).", "PBEsol single points along a jump, with their models in local orbitals, in the DFT code (63 atoms): 911 s on 16 vCPUs (AMD EPYC).", "RPBE stresses of the perfect crystal, for its volume, in the DFT code (1 atoms): 8 s on 8 vCPUs (AMD EPYC).", "RPBE single points along a jump, with their models in local orbitals, in the DFT code (63 atoms): 1,652 s on 16 vCPUs (AMD EPYC 9755).", "LAK stresses of the perfect crystal, for its volume, in the DFT code (1 atoms): 8 s on 8 vCPUs (AMD EPYC).", "LAK single points along a jump, with their models in local orbitals, in the DFT code (63 atoms): 1,008 s on 16 vCPUs (AMD EPYC).", "r²SCAN residual resistivity in the DFT code (63 atoms): 262 s on 16 vCPUs (Intel Xeon 6975P-C)."]}